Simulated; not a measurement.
{"formula": "MgVB14", "space_group": "Imma", "property": "magnetic moments under pressure", "method": {"name": "r²SCAN, from cells of slightly less and more volume with the shape and atoms relaxed, at 0 K", "program": "dft", "known_error": "In our tests of r²SCAN on three strongly magnetic metals, the net moment's fall with pressure was within 12% of the measured one in two of them, but three times too small in YFe₂, and in 29 crystals whose d ln m/d ln V was 1 or more, another meta-GGA found no magnetic order in half, and typically differed by a factor of two in the rest."}, "notes": ["The remaining notes are on the crystal's structure and ground state.", "r²SCAN can give a metal moments that are too large, or that the real one lacks, and can choose the wrong order."], "values": {"log_moment_slope_with_log_volume": 1.49, "hydrostatic_bulk_modulus_GPa": 202}, "structure": {"cell": {"a": 5.901, "b": 10.388, "c": 8.081}, "sites": [["Mg", "4e", 0, 0.25, 0.6452], ["V", "4c", 0.25, 0.25, 0.25], ["B", "8h", 0, 0.0845, 0.1751], ["B", "8h", 0, 0.1402, 0.3853], ["B", "8h", 0, 0.1677, 0.9724], ["B", "16j", 0.157, 0.0654, 0.8354], ["B", "16j", 0.2459, 0.0805, 0.0457]], "relaxed_in": "r²SCAN", "starting_structure": "a calculated one from the Alexandria database"}, "ground_state": {"method": "r²SCAN", "program": "dft", "energy_above_hull_meV_per_atom": 88, "magnetic_order": "antiferromagnetic"}, "notes_on_the_results": {"notes": ["With 2% less and more volume (steps of 0.02 in ln V), and the shape and atoms relaxed, in the same magnetic order, the pressure changes by +4.20 and −3.86 GPa, which is a bulk modulus of 202 GPa. Each 1% of volume changes a by 0.26%, b by 0.40% and c by 0.34%.", "The integral of the spin density's size, which is 0.13 μB per atom, changes by −3.00% when squeezed and by +2.95% when stretched, so d ln m/d ln V is 1.49."]}, "run_times": {"this_property": ["r²SCAN relaxation in a fixed cell, 6 runs (64 atoms, 200 k-points, spin-polarised): from 86 s (4 steps) to 2.5 min (6 steps) on 16 vCPUs (Intel Xeon), summing to 11 min."]}}